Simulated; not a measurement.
{"formula": "Y3Ir2Ag", "space_group": "P4/mmm", "property": "Bader charges", "method": {"name": "r²SCAN, with Bader's analysis of the density", "program": "our DFT code", "known_error": "In our tests on over 100 crystals, our DFT code's and VASP's mean charges of an element differed by 0.01 e in the median, and by about 0.3 e at most, in perchlorates, where our DFT code's match a calculation with all the electrons."}, "notes": ["A Bader charge is not an oxidation state: in a salt it's usually smaller, and in an alloy it also counts how the atoms share the space.", "Our own script averages the atoms' charges, and gives any maximum of the density on a bond between two like atoms of a non-metal or metalloid to those atoms.", "Electrons between the atoms, as in an electride, count as an atom's unless the density has a maximum there.", "The values leave out spin–orbit coupling."], "caution": "The crystal's structure or ground state is in some doubt; see the notes after the results.", "values": {"mean_charges_e": {"Y": 1.66, "Ir": -1.9, "Ag": -1.19}, "mean_basin_volumes_Å3": {"Y": 14.8, "Ir": 27.7, "Ag": 27.8}}, "structure": {"cell": {"a": 3.424, "c": 10.873}, "sites": [["Y", "1a", 0, 0, 0], ["Y", "2g", 0, 0, 0.3138], ["Ir", "2h", 0.5, 0.5, 0.1615], ["Ag", "1d", 0.5, 0.5, 0.5]], "relaxed_in": "r²SCAN", "starting_structure": "a calculated one from the Alexandria database"}, "ground_state": {"method": "r²SCAN", "program": "our DFT code", "energy_above_hull_meV_per_atom": 12, "magnetic_order": "antiferromagnetic", "kind_of_order_is_decided_in_this_method": false}, "notes_on_the_results": {"notes": ["The remaining notes are on the crystal's structure and ground state.", "The magnetic order is undecided, since the lowest states are too close to rank with confidence. DFT often gives a metal weak moments that the real one lacks, so this one's may not be real."]}, "run_times": {"this_property": ["Our DFT code, r²SCAN single point with Bader charges (6 atoms, 726 k-points, spin-polarised): 2.0 min on 4 vCPUs (AMD EPYC)."]}}